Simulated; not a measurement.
{"formula": "BaSrRu2O8", "space_group": "R-3", "property": "electric field gradients and quadrupole couplings", "method": {"name": "r²SCAN", "program": "dft", "known_error": "In our tests on 74 crystals, none a known magnet or with a U, 83 quadrupole couplings lay typically 10% from the measured ones, but small ones can be far off, and in four salts with nearly degenerate d orbitals Fe's Mössbauer splittings were mostly 1.6 to 3 times too large."}, "notes": ["The gradients are for atoms at rest. Vzz is the tensor's principal value of largest size. A coupling is the size of eQVzz/h, for the isotope's tabulated quadrupole moment Q (Stone, IAEA, INDC(NDS)-0833, 2021). A site's number counts its element's sites in the structure's order.", "The gradients are those of the magnetic state, whose order, uneven filling of the orbitals or slight distortion can give a site a gradient or an asymmetry that the structure's symmetry forbids. Where it makes a site's atoms differ, the largest is given. An NQR line leaves out the hyperfine field of that order, which would split it.", "The remaining notes are on the crystal's structure and ground state.", "r²SCAN can choose the wrong magnetic order, or give one to a crystal that really has none."], "caution": "The crystal's structure or ground state is in some doubt; see the notes after the results.", "values": {"sites": {"Ba": {"Vzz_1e21_V_per_m2": -12.6, "asymmetry": 0.0, "isotope": "137Ba", "quadrupole_coupling_size_MHz": 72.0, "highest_NQR_line_MHz": 36.0}, "Sr": {"Vzz_1e21_V_per_m2": 0.3, "asymmetry": 0.0, "isotope": "87Sr", "quadrupole_coupling_size_MHz": 2.18, "highest_NQR_line_MHz": 0.364}, "Ru": {"Vzz_1e21_V_per_m2": 1.55, "asymmetry": 0.0, "isotope": "101Ru", "quadrupole_coupling_size_MHz": 17.3, "highest_NQR_line_MHz": 5.18}, "O1": {"Vzz_1e21_V_per_m2": 9.87, "asymmetry": 0.0, "Vzz_axis": "along c (towards a neighbouring Ru)", "isotope": "17O", "quadrupole_coupling_size_MHz": 6.11, "highest_NQR_line_MHz": 1.83}, "O2": {"Vzz_1e21_V_per_m2": 9.05, "asymmetry": 0.18, "Vzz_axis": "towards a neighbouring Ru", "isotope": "17O", "quadrupole_coupling_size_MHz": 5.6, "highest_NQR_line_MHz": 1.67}}}, "structure": {"cell": {"a": 5.5, "c": 22.365}, "sites": [["Ba", "3a", 0, 0, 0], ["Sr", "3b", 0, 0, 0.5], ["Ru", "6c", 0, 0, 0.2523], ["O", "6c", 0, 0, 0.3314], ["O", "18f", 0.0036, 0.3801, 0.4354]], "relaxed_in": "r²SCAN", "starting_structure": "a calculated one from the Alexandria database"}, "ground_state": {"method": "r²SCAN", "program": "dft", "energy_above_hull_meV_per_atom": 78, "magnetic_order": "antiferromagnetic"}, "notes_on_the_results": {"notes": ["By Löwdin's projections, O1's p orbital along the axis of Vzz holds 1.39 electrons, and the two across it 1.67 each on average; O2's p orbital along the axis of Vzz holds 1.42 electrons, and the two across it 1.68 each on average. These counts move charge from anions to cations, so they compare only between sites with like neighbours, and to about 0.03 electron. In our tests such counts followed large changes of a gradient, but not always those of about 10%.", "The remaining notes are on the crystal's structure and ground state.", "Without a U, the gap in r²SCAN of a compound with moments on an open d shell can be several times too narrow.", "The ground state leaves out spin–orbit coupling, which is strong on Ru, and can change or remove the moments, and with them the order and any gap."]}, "run_times": {"this_property": ["r²SCAN single point with electric field gradients (24 atoms, 98 k-points, spin-polarised): 21 s on 16 vCPUs (AMD EPYC).", "r²SCAN single point (24 atoms, 98 k-points, spin-polarised): 15 s on 16 vCPUs (AMD EPYC).", "Together these used 9.6 vCPU-minutes."]}}